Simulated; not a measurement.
{"reaction": "ScCp2(tBu) → ScCp2 + tBu", "what": "Loss of tBu from (tert-butyl)bis(cyclopentadienyl)scandium as a radical, in the gas", "ligands": {"Cp": "cyclopentadienyl", "tBu": "tert-butyl"}, "about": "Each species is calculated as one uncharged molecule in vacuum, in its lowest form found, whatever its form in a real solid, liquid or vapour. Molecules are chosen to fill series, and some have never been made.", "series": ["Loss of tBu from MCp2(tBu) as a radical, in the gas", "Loss of X from ScCp2X as a radical, in the gas", "Loss of tBu from Sc(tBu)Z2 as a radical, in the gas"], "method": {"program": "The DFT code, in Gaussian basis sets, with all electrons and scalar relativity (X2C).", "structures": "Shapes, conformers and spins were searched with the learned potential OrbMol-v2. The lowest few of each spin were then relaxed in PBE0-D3(BJ), which also gave the harmonic vibrations. That used x2c-TZVPPall on C and H, and the energies' basis on other atoms.", "energies": "Single points on those structures, each with a search for lower electronic states, in x2c-TZVPPall (quadruple zeta from K on) with added diffuse functions, and with no counterpoise correction. Open shells are unrestricted, and so is a singlet where that lowers it. Each species has the spin that is lowest in ωB97M-V, which is the main method. ωB97M(2) is a double hybrid. Its second-order term can fail badly for a partly filled d shell, above all in the first row.", "CCSD(T)": "On restricted Hartree–Fock orbitals, in x2c-TZVPPall, plus MP2's change on going to x2c-QZVPPall with added diffuse functions. Hf to Hg instead have cc-pwCVTZ-PP and cc-pwCVQZ-PP, with core potentials. The valence is correlated, with any shells just under it, and the rest is frozen. It isn't extrapolated to a complete basis.", "thermal_terms": "An ideal gas at 1 bar, of rigid rotors with PBE0-D3(BJ)'s unscaled harmonic vibrations. The entropy of modes under about 100 cm⁻¹ is damped by Grimme's formula. Only one conformer counts, so entropies and free energies of floppy molecules are rough. All the methods share these terms, and the spin–orbit shift.", "charges_and_bond_orders": "Intrinsic charges and spin populations come from the DFT code's own form of intrinsic atomic orbitals, and bond orders are Wiberg–Mayer indices in similar orbitals.", "spin_orbit_coupling": "Only degenerate radicals' first-order lowering is counted, from their PBE0 orbitals, or for a free atom from the DFT code's built-in PBE atom."}, "check_against_measurements": "This reaction counts as unchecked, as the check had too few cases like it. On 30 measured transition metals' bond enthalpies (nearly all to F, Cl or methyl, and none of them to Zr or Hf), ωB97M-V is off by a mean of 18 kJ/mol (4.8%), and passes the marks that were set beforehand.", "check_of_the_search": "Of 139 random reactions that were searched again, with 2.5 times the effort and other random starts, 0 of 263 species and 2 of 32 saddles came out over 4 kJ/mol lower. The largest fall in a barrier was 41 kJ/mol (13%). The reaction enthalpies moved by a mean of 0.1 kJ/mol (0.04%). That leaves out 1 whose repeat hadn't ended.", "products_less_reactants": {"enthalpy_at_298_K_kJ_per_mol": {"ωB97M-V": 199.8, "PBE0-D3(BJ)": 184.2, "r²SCAN-D4": 182.9, "ωB97M(2)": 217.5, "CCSD(T)": 222.4}, "agreement": "The 5 values agree on its sign. They span 40 kJ/mol, or 20% of ωB97M-V's.", "its_parts_kJ_per_mol": {"ωB97M-V electronic energy": 212.0, "spin–orbit shift": -0.6, "PBE0-D3(BJ) zero-point energy": -17.1, "heating to 298 K": 5.4}, "PBE0-D3(BJ)_entropy_at_298_K_J_per_mol_K": 224, "ωB97M-V_Gibbs_energy_at_1_bar_kJ_per_mol": {"298 K": 133, "500 K": 90, "700 K": 47}, "D3(BJ)_dispersion's_part_of_PBE0's_value_kJ_per_mol": 34.4}, "the_broken_bond_in_PBE0-D3(BJ)": {"ligand": "tBu", "distances_Å": {"Sc–C": 2.263}, "bond_order": 0.64, "relaxed_force_constant_N_per_m": 134, "ligand's_intrinsic_charge_e": -0.38, "ligand's_Bader_charge_e": -0.57, "electronic_energy_to_part_the_unrelaxed_fragments_kJ_per_mol": 274, "their_relaxation_afterwards_kJ_per_mol": {"the rest": -24, "the ligand": -53}}, "ceilings_on_the_rate": {"method": "A rough ceiling, as no path was searched: the equilibrium constant, times the rate at which the two products would rejoin if every collision of hard spheres 5 Å across did so, and at most kT/h. A barrier to rejoining, a change of spin or the need to line up makes the real rate lower, perhaps by powers of ten. It's the forward rate alone, in the high-pressure limit, so a small molecule at a reactor's pressure can be far slower, and a surface far faster. The rates aren't checked against measurements, and an error of 10 kJ/mol changes one 8-fold at 300 °C. The methods share their entropies, whose error can be tenfold too, and isn't in the spread.", "200 °C": {"log10_of_the_rate_per_s": {"ωB97M-V": -0.8, "PBE0-D3(BJ)": 1.0, "r²SCAN-D4": 1.1, "ωB97M(2)": -2.7, "CCSD(T)": -3.3}, "spread_across_methods_in_powers_of_ten": 4.4, "in_ωB97M-V": {"set_by": "the products' parting", "ΔH_kJ_per_mol": 199, "log10_of_the_prefactor_of_exp(−ΔH/RT)_per_s": 21.2}}, "300 °C": {"log10_of_the_rate_per_s": {"ωB97M-V": 3.0, "PBE0-D3(BJ)": 4.4, "r²SCAN-D4": 4.5, "ωB97M(2)": 1.4, "CCSD(T)": 0.9}, "spread_across_methods_in_powers_of_ten": 3.6, "in_ωB97M-V": {"set_by": "the products' parting", "ΔH_kJ_per_mol": 198, "log10_of_the_prefactor_of_exp(−ΔH/RT)_per_s": 21.0}}, "400 °C": {"log10_of_the_rate_per_s": {"ωB97M-V": 5.6, "PBE0-D3(BJ)": 6.8, "r²SCAN-D4": 6.9, "ωB97M(2)": 4.2, "CCSD(T)": 3.8}, "spread_across_methods_in_powers_of_ten": 3.1, "in_ωB97M-V": {"set_by": "the products' parting", "ΔH_kJ_per_mol": 197, "log10_of_the_prefactor_of_exp(−ΔH/RT)_per_s": 20.8}}}, "species": [{"species": "ScCp2(tBu)", "name": "(tert-butyl)bis(cyclopentadienyl)scandium", "formula": "C14H19Sc", "spin": "singlet", "starts_relaxed": {"by the learned potential": 32, "by DFT, until clearly higher": 1}, "in_PBE0-D3(BJ)": {"bonds_to_the_centre": [{"ligand": "Cp", "count": 2, "binds": "by 5 of its 5 possible donor atoms", "distances_Å": {"Sc–C": [2.468, 2.471, 2.485, 2.493, 2.494]}, "sum_of_those_bonds'_orders": 1.02, "ligand's_intrinsic_charge_e": -0.43}, {"ligand": "tBu", "count": 1, "distances_Å": {"Sc–C": 2.263}, "bond_order": 0.64, "relaxed_force_constant_N_per_m": 134, "ligand's_intrinsic_charge_e": -0.38}], "angles_degrees": {"C–Sc–Cp": [113], "Cp–Sc–Cp": [134]}, "centre's_charge_e": {"intrinsic": 1.24, "Bader": 1.78}, "dipole_moment_D": 1.19, "highest_filled_level_eV": -5.43, "orbital_gap_eV": 4.19, "zero_point_energy_kJ_per_mol": 758.1, "entropy_at_298_K_J_per_mol_K": 511, "strongest_harmonic_infrared_bands_[cm⁻¹,km/mol]": [[800, 127], [807, 244], [1045, 65], [2696, 131], [2962, 286]], "atoms_Å": "Sc 0.000 0.000 0.000; C 1.517 -1.742 0.868; C 1.361 -0.795 1.903; C 0.024 -0.844 2.337; C -0.649 -1.822 1.574; C 0.276 -2.383 0.676; H 2.430 -1.953 0.332; H 2.127 -0.137 2.283; H -0.416 -0.238 3.113; H -1.688 -2.103 1.675; H 0.072 -3.169 -0.033; C 0.375 0.923 -2.261; C 0.767 -0.432 -2.304; C -0.388 -1.223 -2.136; C -1.487 -0.362 -1.969; C -1.015 0.966 -2.053; H 1.028 1.776 -2.353; H 1.770 -0.800 -2.460; H -0.425 -2.301 -2.138; H -2.515 -0.662 -1.822; H -1.619 1.855 -1.966; C -1.345 1.907 1.104; C 0.143 2.100 0.832; C 0.908 2.378 2.118; C 0.386 3.288 -0.089; H -1.598 1.958 2.165; H -1.779 0.911 0.797; H -1.976 2.617 0.564; H 0.644 3.365 2.530; H 0.721 1.646 2.903; H 1.988 2.396 1.941; H -0.205 3.257 -1.005; H 0.144 4.237 0.417; H 1.438 3.354 -0.382"}}, {"species": "ScCp2", "name": "bis(cyclopentadienyl)scandium", "formula": "C10H10Sc", "spin": "doublet", "⟨S²⟩_in_ωB97M-V": 0.751, "starts_relaxed": {"by the learned potential": 32, "by DFT, until clearly higher": 2}, "in_PBE0-D3(BJ)": {"bonds_to_the_centre": [{"ligand": "Cp", "count": 2, "binds": "by 5 of its 5 possible donor atoms", "distances_Å": {"Sc–C": [2.399, 2.401, 2.453, 2.457, 2.49]}, "sum_of_those_bonds'_orders": 1.05, "ligand's_intrinsic_charge_e": -0.58}], "angles_degrees": {"Cp–Sc–Cp": [179]}, "centre's_charge_e": {"intrinsic": 1.16, "Bader": 1.52}, "centre's_intrinsic_spin_population": 0.86, "dipole_moment_D": 0.36, "highest_filled_level_eV": -3.63, "orbital_gap_eV": 2.68, "zero_point_energy_kJ_per_mol": 435.0, "entropy_at_298_K_J_per_mol_K": 422, "strongest_harmonic_infrared_bands_[cm⁻¹,km/mol]": [[394, 21], [748, 80], [790, 176], [1004, 65], [1029, 53]], "atoms_Å": "Sc 0.000 0.000 0.000; C -1.691 0.811 1.496; C -2.271 -0.244 0.739; C -1.635 -1.451 1.122; C -0.672 -1.145 2.106; C -0.701 0.245 2.338; H -1.988 1.849 1.474; H -3.087 -0.151 0.038; H -1.858 -2.436 0.740; H -0.018 -1.855 2.593; H -0.088 0.781 3.047; C 0.988 1.532 -1.558; C 2.082 0.999 -0.831; C 2.183 -0.373 -1.136; C 1.160 -0.701 -2.049; C 0.415 0.475 -2.316; H 0.682 2.568 -1.576; H 2.735 1.550 -0.170; H 2.915 -1.058 -0.733; H 0.986 -1.676 -2.480; H -0.405 0.562 -3.012"}}, {"species": "tBu", "name": "tert-butyl radical", "formula": "C4H9", "smiles": "C[C](C)C", "spin": "doublet", "⟨S²⟩_in_ωB97M-V": 0.754}], "run_times": ["search over shapes, conformers and spins, with the learned potential OrbMol-v2, 3 runs (13 to 34 atoms): 9 to 149 s each on 4 vCPUs (AMD EPYC, Intel Xeon).", "PBE0-D3(BJ) relaxations and vibrations, in the DFT code (34 atoms): 390 s on 16 vCPUs (Intel Xeon).", "single points in four functionals, with PBE0's charges and bond orders, in the DFT code (34 atoms): 308 s on 16 vCPUs (AMD EPYC).", "PBE0-D3(BJ) relaxations and vibrations, in the DFT code (21 atoms): 555 s on 8 vCPUs (AMD EPYC).", "single points in four functionals, with PBE0's charges and bond orders, in the DFT code (21 atoms): 391 s on 8 vCPUs (AMD EPYC).", "PBE0-D3(BJ) relaxations and vibrations, in the DFT code (13 atoms): 42 s on 4 vCPUs (AMD EPYC).", "single points in four functionals, with PBE0's charges and bond orders, in the DFT code (13 atoms): 39 s on 4 vCPUs (AMD EPYC).", "CCSD(T) in a triple-zeta basis, and MP2 in a quadruple-zeta one, in the DFT code, 2 runs (21 to 34 atoms): 122 to 139 s each on one H200.", "CCSD(T) in a triple-zeta basis, and MP2 in a quadruple-zeta one, in the DFT code (13 atoms): 83 s on 8 vCPUs (AMD EPYC).", "PBE0-D3(BJ) single points of the two unrelaxed fragments, in the DFT code (21 atoms): 41 s on 8 vCPUs (AMD EPYC)."]}